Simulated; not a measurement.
{"subject": "A step of wet etching: the Si–Si bond of Si(OH)₃–SiH₂CH₃, attacked in water by water, with 3 further water molecules", "context": "The cluster is a free molecule that stands for one site of carbon-doped silicon, with no lattice to hold it. The etchant is met in rinses and every aqueous bath. Clusters and etchants are crossed systematically, so this needn't be a workable etch, and one step's rate isn't a film's etch rate.", "cluster_smiles": "C[SiH2:2][Si:1](O)(O)O", "etchant_smiles": "[OH2:3]", "numbered_atoms": "1 is the centre, 2 leaves it, and 3 or an atom like it attacks. Protons on N, O, S and halogens are free to move, so the names are of the starting forms.", "total_charge": 0, "method": {"search": "A learned potential (OrbMol-v2), with a correction for the solvent that we fitted to DFT, searched at random for the complexes, intermediates and saddles, with protons passing directly or by way of the other molecules. It kept only paths on which the named etchant breaks the named bond, though a water may bind the centre too, and which leave the cluster's other bonds whole. So an attack by another of the molecules, on another bond or on a capping group may be faster. Most of that search ran on a quicker network that we taught to copy the potential, which then refined the lowest. All structures are closed shells, so no path by way of radicals, or of the solid's own electrons and holes, was searched.", "structures_and_vibrations": "B3LYP-D4 in PySCF, in a C-PCM continuum of water with SMD's radii (but at least 2 Å for metals), then converged the lowest candidates, followed each saddle downhill to both its ends by relaxations in short steps, and gave the vibrations, by differences of its forces. Its basis is def2-SVP on H to F, and def2-TZVP on heavier atoms without the main groups' f functions, with diffuse functions on N, chalcogens and halogens. Every structure, vibration and energy here is from DFT or beyond. ", "energies": "Final energies are single points by PySCF, in the def2-TZVPD basis with density fitting, in SMD's continuum of water at 25 °C, with SMD18's radii for Br and I and at least 2 Å for each metal. Elements past Kr have def2's scalar-relativistic core potentials, and there is no other relativity, no spin–orbit coupling and no counterpoise correction. The second continuum is C-PCM, with 1.2 times the van der Waals radii (1.32 Å for H, and at least 2.4 Å for metals) and no surface tensions. The values in a vacuum are on the same structures. There most ions with two or more negative charges don't bind their last electrons, which only the basis holds in. CCSD(T) is a composite estimate of its basis limit in a vacuum, with ωB97M-V's solvation energy added: Hartree–Fock in quadruple zeta, MP2's correlation extrapolated from triple and quadruple zeta (both by PySCF), and Psi4's DLPNO-CCSD(T) less its local MP2 in triple zeta, with its normal cut-offs, but for a tight one on pairs and looser ones on triples. The bases are jun-cc-pV(n+d)Z for H, B to F and Al to Cl, cc-pwCVnZ for the d block, and aug-cc-pwCVnZ less its highest diffuse shell for the heavier p block, with core potentials from Cu on. The d block's outer cores and the heavier p block's d shells are correlated, and other cores are frozen. On 14 small reactions of ours, the local approximation was 0.014 eV (0.6% of their mean size) from canonical CCSD(T) on average, and at most 0.04 eV (3%), and bound every complex a little too weakly. ωB97M-V was repeated in def2-QZVPPD, as a check of the basis. Psi4 repeated ωB97M-V as a second code, with PCMSolver's IEF-PCM on the same spheres, in the median of five tilings. It began from PySCF's orbitals in a small basis, and took from PySCF SMD's surface tensions and any core potentials' integrals.", "charges_and_bond_orders": "Charges, Wiberg's bond orders (both in intrinsic atomic orbitals) and frontier levels are ωB97M-V's in SMD. Atoms are numbered by their lines in that point's own structure, and angles are in degrees.", "free_energies": "A free energy adds to each method's energy the zero-point and thermal terms of a rigid rotor and harmonic oscillator, with Grimme's free-rotor entropy for soft modes, at 1 mol/L. Each state is the lowest arrangement that was found for it, with no symmetry number or entropy of conformers, so values are for one bond. Changes of conformer and of hydrogen bonds, the moves of protons away from an intermediate's centre or within the reactants' and products' complexes, and a metal's uptake of water are all taken to be fast.", "barriers_and_rates": "The barrier is the largest rise in free energy along the path, from the separate reactants, their complex, or any intermediate that is reached before that rise's top. B3LYP-D4, with estimated thermal terms, judges which minima off the path are so reached. But where such a minimum seemed deep enough to raise the barrier, and its way in lay within about 30 kJ/mol of that top, ωB97M-V at 25 °C settles it for all methods. Every method's barrier is along the path that is lowest by ωB97M-V, which needn't be its own lowest. Rates are Eyring's, with no tunnelling or recrossing. The continuum is that of pure water at 25 °C at every temperature, which is a rough stand-in for a hot or concentrated bath, and its own entropy is counted in the energy. Bringing molecules together costs a gas's entropy here, so a barrier from the separate reactants probably grows too fast with temperature, by roughly 15 kJ/mol in 100 K, and these rates give no reliable activation energy."}, "known_errors": "These calculations missed their check against measurements, in every method. On 31 measured rates of molecules in water, ωB97M-V's barriers are 13 kJ/mol (17%) off on average, which is over a hundredfold in rate. It orders 49 of 53 clearly different pairs of molecules' rates rightly, but its differences are about as far off as the measured ones are large. Against 19 etch rates of Si, Ge and their compounds, each taken as one site's barrier, it's 27 kJ/mol (30%) off, and orders only 16 of 21 clear pairs rightly, so it doesn't predict selectivities. Its 22 activation energies are 30 kJ/mol (51%) too low on average. No molecule tested an oxidation, fluoride's attack on Si, or any bond of Si or Ge but Si–O, and nothing tested HfO₂, ZrO₂, a low-k film or any III–V compound but AlN. For Si–Si and Si–H bonds, ωB97M-V's barriers are 4 kJ/mol (5%) off on average against five etch rates of silicon, in baths with no oxidant. In our own tests, three new searches in place of the one, with an earlier and less thorough way of following them up, moved 102 barriers by 4 kJ/mol (6%) on average, 13 of them by over 10, and by at most 26. Converging and vibrating the structures again in a triple-zeta basis on every atom moved 21 smaller cases' barriers by 1.2 kJ/mol (1.4%) on average, and by at most 4. The forces leave out the grid's response. Adding it, on a finer grid, moved 34 structures' free energies by 0.3 kJ/mol on average (0.4% of a typical barrier), and by at most 3.", "separate_reactants": {"about": "The zero of every level is the cluster alone at 1 mol/L, and the etchant together with its waters at 13.8 mol/L, which is pure water's 55.3 shared among such clusters, each in the continuum.", "cluster": {"centre": "Si3", "centre's_charge": 1.54, "centre's_neighbours": [{"atoms": "Si3–Si2", "group": "SiH₂(C), which leaves", "length_ang": 2.34, "bond_order": 0.89, "charge": 0.54}, {"atoms": "Si3–O4", "group": "OH", "length_ang": 1.653, "bond_order": 0.73, "charge": -0.92, "hydrogen_bonds_accepted": 0, "angle_from_the_leaving_atom": 113}, {"atoms": "Si3–O5", "group": "OH", "length_ang": 1.651, "bond_order": 0.76, "charge": -0.91, "hydrogen_bonds_accepted": 0, "angle_from_the_leaving_atom": 107}, {"atoms": "Si3–O6", "group": "OH", "length_ang": 1.653, "bond_order": 0.73, "charge": -0.92, "hydrogen_bonds_accepted": 0, "angle_from_the_leaving_atom": 114}], "highest_filled_eV": -9.829, "lowest_empty_eV": 0.743}, "etchant_with_its_waters": {"molecules": "4 H₂O", "highest_filled_eV": -11.552}}, "mechanism": "associative: the centre takes a new group, and the bond breaks afterwards", "lowest_path_found": [{"point": "the reactants' complex", "molecules": "Si₂CH₈O₃ + 4 H₂O", "free_energy_at_25_C_kJ_per_mol": {"ωB97M-V": 13.8, "PBE0-D3(BJ)": 9.0, "r²SCAN-D4": 8.4, "LC-ωPBE-D3(BJ)": 14.6, "CCSD(T)": 13.6, "ωB97M-V in C-PCM": 17.7}, "energy_without_thermal_terms_by_ωB97M-V_kJ_per_mol": -40.1, "centre": "Si3", "centre's_charge": 1.55, "centre's_neighbours": [{"atoms": "Si3–Si2", "group": "SiH₂(C), which leaves", "length_ang": 2.345, "bond_order": 0.87, "charge": 0.5}, {"atoms": "Si3–O4", "group": "OH", "length_ang": 1.661, "bond_order": 0.7, "charge": -0.92, "hydrogen_bonds_accepted": 1, "angle_from_the_leaving_atom": 109}, {"atoms": "Si3–O5", "group": "OH", "length_ang": 1.639, "bond_order": 0.78, "charge": -0.94, "hydrogen_bonds_accepted": 0, "angle_from_the_leaving_atom": 113}, {"atoms": "Si3–O6", "group": "OH", "length_ang": 1.647, "bond_order": 0.75, "charge": -0.93, "hydrogen_bonds_accepted": 0, "angle_from_the_leaving_atom": 112}]}, {"point": "saddle 1", "what": "Between the two ends of its descents, Si3–O9 forms, H19 moves from O7 to O5, H24 moves from O9 to O10 and H26 moves from O10 to O7.", "unstable_mode_per_cm": "546i", "that_mode_mostly_changes": ["O9–H24", "O10–H24"], "free_energy_at_25_C_kJ_per_mol": {"ωB97M-V": 109.4, "PBE0-D3(BJ)": 102.1, "r²SCAN-D4": 94.4, "LC-ωPBE-D3(BJ)": 109.6, "CCSD(T)": 118.8, "ωB97M-V in C-PCM": 114.7}, "energy_without_thermal_terms_by_ωB97M-V_kJ_per_mol": 56.0, "centre": "Si3", "centre's_charge": 1.55, "centre's_neighbours": [{"atoms": "Si3–Si2", "group": "SiH₂(C), which leaves", "length_ang": 2.456, "bond_order": 0.8, "charge": 0.42}, {"atoms": "Si3–O4", "group": "OH", "length_ang": 1.71, "bond_order": 0.65, "charge": -0.88, "hydrogen_bonds_accepted": 1, "angle_from_the_leaving_atom": 95}, {"atoms": "Si3–O5", "group": "OH", "length_ang": 1.748, "bond_order": 0.57, "charge": -0.9, "hydrogen_bonds_accepted": 1, "angle_from_the_leaving_atom": 172}, {"atoms": "Si3–O6", "group": "OH", "length_ang": 1.706, "bond_order": 0.68, "charge": -0.92, "hydrogen_bonds_accepted": 0, "angle_from_the_leaving_atom": 93}, {"atoms": "Si3–O9", "group": "OH₂", "length_ang": 1.792, "bond_order": 0.53, "charge": -0.76, "hydrogen_bonds_accepted": 0, "angle_from_the_leaving_atom": 88}], "other_changing_bonds": [{"atoms": "O7–H26", "length_ang": 1.566, "bond_order": 0.18}, {"atoms": "O9–H24", "length_ang": 1.206, "bond_order": 0.41}, {"atoms": "O10–H24", "length_ang": 1.211, "bond_order": 0.42}, {"atoms": "O10–H26", "length_ang": 1.024, "bond_order": 0.66}]}, {"point": "intermediate 1", "what": "an adduct", "molecules": "Si₂CH₁₀O₄ + 3 H₂O", "free_energy_at_25_C_kJ_per_mol": {"ωB97M-V": 52.2, "PBE0-D3(BJ)": 55.7, "r²SCAN-D4": 51.9, "LC-ωPBE-D3(BJ)": 54.9, "CCSD(T)": 58.0, "ωB97M-V in C-PCM": 55.7}, "energy_without_thermal_terms_by_ωB97M-V_kJ_per_mol": 3.3, "centre": "Si3", "centre's_charge": 1.5, "centre's_neighbours": [{"atoms": "Si3–Si2", "group": "SiH₂(C), which leaves", "length_ang": 2.343, "bond_order": 0.89, "charge": 0.53}, {"atoms": "Si3–O4", "group": "OH", "length_ang": 1.727, "bond_order": 0.62, "charge": -0.95, "hydrogen_bonds_accepted": 0, "angle_from_the_leaving_atom": 98}, {"atoms": "Si3–O5", "group": "OH", "length_ang": 1.686, "bond_order": 0.68, "charge": -0.88, "hydrogen_bonds_accepted": 1, "angle_from_the_leaving_atom": 119}, {"atoms": "Si3–O6", "group": "OH", "length_ang": 1.676, "bond_order": 0.72, "charge": -0.91, "hydrogen_bonds_accepted": 0, "angle_from_the_leaving_atom": 121}, {"atoms": "Si3–O7", "group": "OH₂", "length_ang": 2.136, "bond_order": 0.28, "charge": -0.74, "hydrogen_bonds_accepted": 0, "angle_from_the_leaving_atom": 86}]}, {"point": "saddle 2", "what": "Between the two ends of its descents, Si3–Si2 breaks, H19 moves from O8 to O7, H20 moves from O7 to Si2, H22 moves from O10 to O8 and H26 moves from O5 to O10.", "unstable_mode_per_cm": "130i", "that_mode_mostly_changes": ["Si2–Si3"], "free_energy_at_25_C_kJ_per_mol": {"ωB97M-V": 122.5, "PBE0-D3(BJ)": 120.2, "r²SCAN-D4": 115.6, "LC-ωPBE-D3(BJ)": 139.6, "CCSD(T)": 135.6, "ωB97M-V in C-PCM": 130.2}, "energy_without_thermal_terms_by_ωB97M-V_kJ_per_mol": 68.4, "centre": "Si3", "centre's_charge": 1.86, "centre's_neighbours": [{"atoms": "Si3–Si2", "group": "SiH₂(C), which leaves", "length_ang": 3.276, "bond_order": 0.22, "charge": -0.0}, {"atoms": "Si3–O4", "group": "OH", "length_ang": 1.654, "bond_order": 0.71, "charge": -0.87, "hydrogen_bonds_accepted": 1, "angle_from_the_leaving_atom": 80}, {"atoms": "Si3–O5", "group": "OH", "length_ang": 1.676, "bond_order": 0.66, "charge": -0.87, "hydrogen_bonds_accepted": 1, "angle_from_the_leaving_atom": 177}, {"atoms": "Si3–O6", "group": "OH", "length_ang": 1.643, "bond_order": 0.76, "charge": -0.91, "hydrogen_bonds_accepted": 0, "angle_from_the_leaving_atom": 80}, {"atoms": "Si3–O7", "group": "OH", "length_ang": 1.659, "bond_order": 0.71, "charge": -0.89, "hydrogen_bonds_accepted": 1, "angle_from_the_leaving_atom": 80}], "other_changing_bonds": [{"atoms": "Si2–H20", "length_ang": 2.686, "bond_order": 0.05}, {"atoms": "O8–H22", "length_ang": 1.532, "bond_order": 0.19}, {"atoms": "O10–H22", "length_ang": 1.034, "bond_order": 0.64}]}, {"point": "the products' complex", "molecules": "SiH₄O₄ + SiCH₆ + 3 H₂O", "free_energy_at_25_C_kJ_per_mol": {"ωB97M-V": -105.7, "PBE0-D3(BJ)": -88.7, "r²SCAN-D4": -103.0, "LC-ωPBE-D3(BJ)": -92.2, "CCSD(T)": -100.2, "ωB97M-V in C-PCM": -102.3}, "energy_without_thermal_terms_by_ωB97M-V_kJ_per_mol": -151.8, "centre": "Si3", "centre's_charge": 1.95, "centre's_neighbours": [{"atoms": "Si3–Si2", "group": "SiH₃(C), which leaves", "length_ang": 4.431, "bond_order": 0, "charge": 0.81}, {"atoms": "Si3–O4", "group": "OH", "length_ang": 1.655, "bond_order": 0.7, "charge": -0.89, "hydrogen_bonds_accepted": 1}, {"atoms": "Si3–O5", "group": "OH", "length_ang": 1.629, "bond_order": 0.77, "charge": -0.94, "hydrogen_bonds_accepted": 0}, {"atoms": "Si3–O6", "group": "OH", "length_ang": 1.635, "bond_order": 0.76, "charge": -0.91, "hydrogen_bonds_accepted": 0}, {"atoms": "Si3–O10", "group": "OH", "length_ang": 1.625, "bond_order": 0.77, "charge": -0.94, "hydrogen_bonds_accepted": 0}], "imaginary_modes_counted_as_real_per_cm": ["17i"]}], "barrier": {"at_25_C_kJ_per_mol": {"ωB97M-V": 122.5, "PBE0-D3(BJ)": 120.2, "r²SCAN-D4": 115.6, "LC-ωPBE-D3(BJ)": 139.6, "CCSD(T)": 135.6, "ωB97M-V in C-PCM": 130.2}, "range_over_the_methods_kJ_per_mol": 24.0, "that_range_as_percent_of_ωB97M-V's_barrier": 20, "by_ωB97M-V_it_runs": "from the separate reactants to saddle 2", "its_parts_by_ωB97M-V_kJ_per_mol": {"energy_in_a_vacuum": 83.1, "the_continuum": -14.7, "zero_point_energy": 7.8, "thermal_enthalpy": -3.9, "minus_T_times_entropy": 50.2}, "the_same_rise_by_the_structures'_B3LYP-D4_kJ_per_mol": 135.8, "the_same_rise_in_repeats_kJ_per_mol": {"ωB97M-V/def2-QZVPPD": 122.7, "ωB97M-V by Psi4": 122.5}}, "rates": [{"celsius": 25, "barrier_by_ωB97M-V_kJ_per_mol": 122.5, "log10_of_the_rate_per_second_in_pure_water": {"ωB97M-V": -8.7, "PBE0-D3(BJ)": -8.3, "r²SCAN-D4": -7.5, "LC-ωPBE-D3(BJ)": -11.7, "CCSD(T)": -11.0, "ωB97M-V in C-PCM": -10.0}}, {"celsius": 80, "barrier_by_ωB97M-V_kJ_per_mol": 132.5, "log10_of_the_rate_per_second_in_pure_water": {"ωB97M-V": -6.7, "PBE0-D3(BJ)": -6.4, "r²SCAN-D4": -5.7, "LC-ωPBE-D3(BJ)": -9.3, "CCSD(T)": -8.7, "ωB97M-V in C-PCM": -7.9}}, {"celsius": 160, "barrier_by_ωB97M-V_kJ_per_mol": 147.3, "log10_of_the_rate_per_second_in_pure_water": {"ωB97M-V": -4.8, "PBE0-D3(BJ)": -4.5, "r²SCAN-D4": -4.0, "LC-ωPBE-D3(BJ)": -6.9, "CCSD(T)": -6.4, "ωB97M-V in C-PCM": -5.7}}], "another_path": {"mechanism": "associative: the centre takes a new group, and the bond breaks afterwards", "points": ["the reactants' complex", "saddle 1", "intermediate 1", {"point": "saddle 3", "what": "Between the two ends of its descents, Si3–Si2 breaks and H19 moves from O5 to O7.", "unstable_mode_per_cm": "138i", "that_mode_mostly_changes": ["Si2–Si3"], "free_energy_at_25_C_kJ_per_mol": {"ωB97M-V": 124.2, "PBE0-D3(BJ)": 121.2, "r²SCAN-D4": 117.2, "LC-ωPBE-D3(BJ)": 141.1, "CCSD(T)": 137.7, "ωB97M-V in C-PCM": 130.9}, "energy_without_thermal_terms_by_ωB97M-V_kJ_per_mol": 69.5, "centre": "Si3", "centre's_charge": 1.85, "centre's_neighbours": [{"atoms": "Si3–Si2", "group": "SiH₂(C), which leaves", "length_ang": 3.22, "bond_order": 0.24, "charge": 0.01}, {"atoms": "Si3–O4", "group": "OH", "length_ang": 1.661, "bond_order": 0.7, "charge": -0.88, "hydrogen_bonds_accepted": 1, "angle_from_the_leaving_atom": 82}, {"atoms": "Si3–O5", "group": "OH", "length_ang": 1.678, "bond_order": 0.66, "charge": -0.87, "hydrogen_bonds_accepted": 1, "angle_from_the_leaving_atom": 174}, {"atoms": "Si3–O6", "group": "OH", "length_ang": 1.645, "bond_order": 0.75, "charge": -0.91, "hydrogen_bonds_accepted": 0, "angle_from_the_leaving_atom": 82}, {"atoms": "Si3–O9", "group": "OH", "length_ang": 1.656, "bond_order": 0.71, "charge": -0.87, "hydrogen_bonds_accepted": 1, "angle_from_the_leaving_atom": 77}]}, {"point": "intermediate 2", "what": "an intermediate with the bond broken and a new group on the centre", "molecules": "SiH₄O₄ + SiCH₅⁻ + H₃O⁺ + 2 H₂O", "free_energy_at_25_C_kJ_per_mol": {"ωB97M-V": 107.1, "PBE0-D3(BJ)": 99.2, "r²SCAN-D4": 90.6, "LC-ωPBE-D3(BJ)": 119.1, "CCSD(T)": 120.3, "ωB97M-V in C-PCM": 120.1}, "energy_without_thermal_terms_by_ωB97M-V_kJ_per_mol": 59.8, "centre": "Si3", "centre's_charge": 1.95, "centre's_neighbours": [{"atoms": "Si3–Si2", "group": "SiH₂(C), which leaves", "length_ang": 4.055, "bond_order": 0, "charge": 0.03}, {"atoms": "Si3–O4", "group": "OH", "length_ang": 1.632, "bond_order": 0.76, "charge": -0.91, "hydrogen_bonds_accepted": 0, "angle_from_the_leaving_atom": 135}, {"atoms": "Si3–O5", "group": "OH", "length_ang": 1.644, "bond_order": 0.73, "charge": -0.91, "hydrogen_bonds_accepted": 1, "angle_from_the_leaving_atom": 52}, {"atoms": "Si3–O6", "group": "OH", "length_ang": 1.648, "bond_order": 0.72, "charge": -0.91, "hydrogen_bonds_accepted": 1, "angle_from_the_leaving_atom": 54}, {"atoms": "Si3–O10", "group": "OH", "length_ang": 1.632, "bond_order": 0.76, "charge": -0.91, "hydrogen_bonds_accepted": 0, "angle_from_the_leaving_atom": 124}]}, {"point": "saddle 4", "what": "Between the two ends of its descents, H18 moves from O6 to Si2, H25 moves from O8 to O7 and H26 moves from O7 to O6.", "unstable_mode_per_cm": "98i", "that_mode_mostly_changes": ["Si2–H18"], "free_energy_at_25_C_kJ_per_mol": {"ωB97M-V": 107.2, "PBE0-D3(BJ)": 99.3, "r²SCAN-D4": 89.4, "LC-ωPBE-D3(BJ)": 118.7, "CCSD(T)": 121.1, "ωB97M-V in C-PCM": 120.4}, "energy_without_thermal_terms_by_ωB97M-V_kJ_per_mol": 61.6, "centre": "Si3", "centre's_charge": 1.94, "centre's_neighbours": [{"atoms": "Si3–Si2", "group": "SiH₂(C), which leaves", "length_ang": 4.048, "bond_order": 0, "charge": 0.07}, {"atoms": "Si3–O4", "group": "OH", "length_ang": 1.634, "bond_order": 0.76, "charge": -0.91, "hydrogen_bonds_accepted": 0, "angle_from_the_leaving_atom": 135}, {"atoms": "Si3–O5", "group": "OH", "length_ang": 1.657, "bond_order": 0.7, "charge": -0.89, "hydrogen_bonds_accepted": 1, "angle_from_the_leaving_atom": 59}, {"atoms": "Si3–O6", "group": "OH", "length_ang": 1.631, "bond_order": 0.76, "charge": -0.94, "hydrogen_bonds_accepted": 1, "angle_from_the_leaving_atom": 48}, {"atoms": "Si3–O10", "group": "OH", "length_ang": 1.634, "bond_order": 0.76, "charge": -0.91, "hydrogen_bonds_accepted": 0, "angle_from_the_leaving_atom": 123}], "other_changing_bonds": [{"atoms": "Si2–H18", "length_ang": 2.115, "bond_order": 0.3}, {"atoms": "O6–H18", "length_ang": 1.076, "bond_order": 0.57}, {"atoms": "O7–H25", "length_ang": 1.443, "bond_order": 0.24}, {"atoms": "O8–H25", "length_ang": 1.059, "bond_order": 0.59}]}, "the products' complex"], "barrier_at_25_C_kJ_per_mol": {"ωB97M-V": 124.2, "PBE0-D3(BJ)": 121.2, "r²SCAN-D4": 117.2, "LC-ωPBE-D3(BJ)": 141.1, "CCSD(T)": 137.7, "ωB97M-V in C-PCM": 130.9}}, "net_reaction": {"about": "That bond's reaction with the neutral reagent, between separate molecules in the continuum with no explicit water, each at 1 mol/L but for water, which is pure. Against eight measured equilibria, ωB97M-V's net reactions are 28 kJ/mol (109%) too favourable for the four in which HF replaces a borate's OH, and 6 (47%) off on average for the rest.", "smiles": "C[SiH2][Si](O)(O)O + O >> C[SiH3] + O[Si](O)(O)O", "free_energy_at_25_C_kJ_per_mol": {"ωB97M-V": -133.1, "PBE0-D3(BJ)": -113.4, "r²SCAN-D4": -128.6, "LC-ωPBE-D3(BJ)": -118.9, "CCSD(T)": -129.7, "ωB97M-V in C-PCM": -137.5}, "energy_without_thermal_terms_by_ωB97M-V_kJ_per_mol": -117.2}, "other_saddles_or_held_points": {"about": "These are the structures' own B3LYP-D4 energies, with no thermal terms, above the reactants' complex. None is on the paths above.", "list": [{"between": ["the reactants' complex", "an adduct"], "is_a_saddle": true, "energy_kJ_per_mol": 96.7, "changing_bonds_ang": ["Si–O 1.82", "O–H 1.19", "O–H 1.06", "O–H 1.23", "O–H 1.46"]}, {"between": ["the products' complex", "an adduct"], "is_a_saddle": true, "energy_kJ_per_mol": 131.8, "changing_bonds_ang": ["Si–Si 3.21"]}, {"between": ["the reactants' complex", "the products' complex"], "is_a_saddle": true, "energy_kJ_per_mol": 151.0, "changing_bonds_ang": ["Si–Si 3.30", "O–H 1.10", "O–H 1.36"]}, {"between": ["the reactants' complex", "intermediate 2"], "is_a_saddle": true, "energy_kJ_per_mol": 151.0, "changing_bonds_ang": ["Si–Si 3.11", "O–H 1.04", "O–H 1.49"]}]}, "starts_in_the_search": 8104, "series": ["Si(OH)₃ bound to a substituted Si, in which what changes is the group that leaves", "Si(OH)₃–SiH₂CH₃ with each etchant"], "structures_ang": {"the separate cluster": ["C 0.314 -1.525 1.645", "Si -0.844 -0.258 0.890", "Si 0.134 0.733 -0.991", "O 1.573 1.481 -0.668", "O -0.979 1.790 -1.598", "O 0.635 -0.350 -2.135", "H 0.540 -2.321 0.917", "H 1.263 -1.050 1.941", "H -0.136 -1.988 2.538", "H -2.131 -0.890 0.486", "H -1.168 0.814 1.872", "H 1.580 2.187 -0.004", "H -0.757 2.326 -2.376", "H -0.025 -0.948 -2.517"], "the reactants' complex": ["C 0.505 2.571 -0.013", "Si -0.930 1.541 0.627", "Si -0.333 -0.705 0.936", "O 0.140 -1.351 -0.520", "O -1.562 -1.627 1.505", "O 0.854 -0.877 2.064", "O 2.468 -0.280 -1.361", "O -1.926 -1.727 -2.314", "O -3.662 -1.802 -0.190", "O 3.177 0.372 1.258", "H 0.864 2.177 -0.977", "H 1.345 2.547 0.699", "H 0.204 3.621 -0.158", "H -1.426 2.106 1.916", "H -2.071 1.604 -0.332", "H 0.973 -0.973 -0.918", "H -2.381 -1.686 0.943", "H 1.715 -0.436 1.870", "H 2.316 0.539 -1.858", "H 4.022 0.041 1.604", "H -1.121 -1.633 -1.750", "H -1.829 -2.585 -2.754", "H -4.209 -1.002 -0.204", "H -3.139 -1.775 -1.031", "H 3.182 1.324 1.445", "H 2.821 0.014 -0.490"], "saddle 1": ["C -2.770 1.978 1.081", "Si -2.272 0.164 1.279", "Si -0.696 -0.651 -0.419", "O -0.318 0.901 -1.029", "O 0.502 -1.396 -1.452", "O -1.899 -1.549 -1.232", "O 3.070 -0.666 -1.442", "O 2.226 1.959 -1.135", "O 0.363 -1.222 0.908", "O 2.743 -1.632 0.915", "H -1.887 2.636 1.152", "H -3.487 2.291 1.857", "H -3.238 2.145 0.097", "H -1.717 0.002 2.668", "H -3.537 -0.644 1.298", "H -0.868 1.619 -0.685", "H 0.171 -1.528 -2.351", "H -2.795 -1.432 -0.885", "H 2.121 -0.947 -1.577", "H 2.982 0.310 -1.336", "H 1.305 1.605 -1.077", "H 2.400 2.347 -0.265", "H 0.082 -0.975 1.804", "H 1.544 -1.469 0.907", "H 2.941 -2.584 0.914", "H 3.034 -1.264 0.005"], "intermediate 1": ["C -2.335 -0.645 1.515", "Si -2.064 -0.623 -0.346", "Si -0.435 0.960 -0.919", "O -1.391 2.377 -0.671", "O 0.709 1.412 0.234", "O -0.006 1.206 -2.520", "O 0.884 -0.695 -1.201", "O 3.422 0.189 -1.675", "O 1.129 -2.360 0.924", "O 1.325 -0.112 2.444", "H -3.148 -1.335 1.791", "H -2.596 0.362 1.878", "H -1.417 -0.966 2.032", "H -1.752 -2.001 -0.821", "H -3.336 -0.224 -1.021", "H -2.217 2.426 -1.172", "H 0.524 2.291 0.602", "H -0.339 2.046 -2.870", "H 1.807 -0.389 -1.394", "H 0.962 -1.332 -0.442", "H 3.522 1.040 -1.219", "H 3.581 0.395 -2.610", "H 1.169 -1.635 1.597", "H 0.318 -2.852 1.124", "H 0.592 0.001 3.067", "H 1.093 0.463 1.674"], "saddle 2": ["C -3.134 0.482 -1.906", "Si -3.017 -0.414 -0.198", "Si 0.127 -1.189 0.295", "O 0.258 -0.323 -1.108", "O 1.754 -1.545 0.479", "O -0.532 -2.693 0.233", "O -0.175 -0.294 1.658", "O 1.719 1.564 2.460", "O 2.319 1.513 -1.464", "O 3.278 0.568 0.704", "H -2.667 -0.135 -2.694", "H -4.164 0.708 -2.230", "H -2.579 1.437 -1.876", "H -3.903 0.467 0.676", "H -4.004 -1.563 -0.388", "H -0.580 0.052 -1.424", "H 1.985 -2.261 1.089", "H -1.505 -2.657 0.195", "H 0.974 0.936 2.294", "H -1.115 -0.020 1.657", "H 1.985 1.416 3.382", "H 2.751 1.045 1.455", "H 1.564 0.878 -1.484", "H 2.837 1.332 -2.264", "H 3.010 1.031 -0.178", "H 2.816 -0.332 0.636"], "the products' complex": ["C -1.022 -0.823 2.055", "Si 0.645 -1.400 2.672", "Si 1.758 0.488 -1.179", "O 1.239 1.425 0.082", "O 1.010 1.080 -2.499", "O 3.380 0.589 -1.361", "O -1.047 -1.822 -1.509", "O -1.456 2.202 0.105", "O -1.680 0.777 -2.189", "O 1.479 -1.092 -0.923", "H -1.324 0.105 2.568", "H -1.791 -1.589 2.243", "H -0.984 -0.625 0.974", "H 1.068 -2.659 2.005", "H 0.613 -1.649 4.139", "H 1.529 1.184 0.976", "H 0.021 1.028 -2.519", "H 3.795 1.465 -1.357", "H -1.423 -0.944 -1.759", "H -0.503 1.975 0.187", "H -1.879 1.764 0.859", "H 0.555 -1.425 -1.089", "H -1.769 1.330 -1.369", "H -2.360 1.084 -2.808", "H 1.693 -0.373 2.420", "H -1.547 -2.095 -0.725"], "saddle 3": ["C -2.795 2.159 1.598", "Si -2.659 0.280 1.191", "Si -0.486 -0.936 -0.849", "O -0.305 0.670 -1.231", "O 0.736 -1.621 -1.772", "O -1.815 -1.693 -1.452", "O 3.115 -0.687 -1.238", "O 2.260 1.712 -1.428", "O 0.102 -1.389 0.631", "O 2.805 -1.264 1.225", "H -1.792 2.621 1.594", "H -3.261 2.378 2.574", "H -3.388 2.674 0.822", "H -2.002 -0.258 2.471", "H -4.070 -0.218 1.479", "H -0.978 1.221 -0.792", "H 0.565 -1.730 -2.720", "H -2.617 -1.340 -1.021", "H 2.258 -1.128 -1.554", "H 2.896 0.321 -1.298", "H 1.305 1.477 -1.336", "H 2.463 2.276 -0.665", "H -0.449 -1.090 1.377", "H 1.829 -1.385 1.133", "H 3.152 -2.129 1.493", "H 3.133 -0.921 -0.232"], "intermediate 2": ["C -0.762 -0.040 2.877", "Si 0.214 1.426 2.092", "Si 1.063 1.039 -1.854", "O 0.728 -0.081 -2.992", "O -0.303 1.647 -1.171", "O 1.924 0.399 -0.604", "O 1.279 -2.253 -0.249", "O -1.206 -2.127 0.099", "O -2.304 -0.236 -1.134", "O 1.907 2.141 -2.712", "H -0.970 0.074 3.954", "H -1.733 -0.161 2.363", "H -0.199 -0.981 2.745", "H -0.595 2.630 2.560", "H 1.381 1.583 3.059", "H 0.208 -0.858 -2.736", "H -0.193 1.680 -0.153", "H 1.531 0.715 0.277", "H 1.514 -2.763 -1.040", "H -1.645 -1.335 -0.438", "H -1.340 -1.945 1.048", "H 2.251 2.924 -2.256", "H -1.659 0.509 -1.220", "H -2.550 -0.481 -2.040", "H -0.169 -2.166 -0.071", "H 1.628 -1.341 -0.403"], "saddle 4": ["C -0.761 -0.033 2.875", "Si 0.406 1.311 2.140", "Si 1.040 1.047 -1.849", "O 0.700 -0.059 -3.002", "O -0.372 1.673 -1.247", "O 1.839 0.427 -0.568", "O 1.298 -2.208 -0.215", "O -1.181 -2.143 0.111", "O -2.313 -0.299 -1.179", "O 1.899 2.152 -2.692", "H -1.062 0.148 3.920", "H -1.684 -0.095 2.270", "H -0.273 -1.023 2.835", "H -0.362 2.594 2.440", "H 1.471 1.451 3.219", "H 0.163 -0.828 -2.758", "H -0.315 1.794 -0.267", "H 1.398 0.755 0.357", "H 1.551 -2.709 -1.006", "H -1.628 -1.375 -0.444", "H -1.326 -1.942 1.054", "H 2.285 2.901 -2.214", "H -1.701 0.469 -1.274", "H -2.541 -0.568 -2.084", "H -0.135 -2.164 -0.051", "H 1.605 -1.276 -0.372"]}, "run_times": ["search by a learned potential (OrbMol-v2) plus a model of solvation (26 atoms): 580 s on 32 vCPUs (Intel Xeon).", "convergence of saddles, with the descents to their ends, by B3LYP-D4 in C-PCM water, in PySCF, 12 runs (26 atoms): 92 to 1,733 s each on 8 vCPUs (AMD EPYC, Intel Xeon).", "relaxation of the lowest candidates by B3LYP-D4 in C-PCM water, in PySCF, 4 runs (26 atoms): 328 to 828 s each on 8 vCPUs (AMD EPYC, Intel Xeon).", "vibrations by B3LYP-D4 in C-PCM water, in PySCF, 8 runs (26 atoms): 545 to 955 s each on 16 vCPUs (AMD EPYC).", "def2-TZVPD single points in PySCF, in four functionals in SMD water, and in ωB97M-V also in C-PCM and a vacuum, 15 runs (3 to 26 atoms): 18 to 1,035 s each on 4 vCPUs (AMD EPYC, Intel Xeon).", "search by a learned potential (OrbMol-v2) plus a model of solvation, 2 runs (12 to 14 atoms): 65 to 287 s each on 16 vCPUs (AMD EPYC).", "relaxation of the lowest candidates by B3LYP-D4 in C-PCM water, in PySCF, 5 runs (3 to 14 atoms): 17 to 173 s each on 4 vCPUs (AMD EPYC, Intel Xeon).", "vibrations by B3LYP-D4 in C-PCM water, in PySCF, 5 runs (3 to 14 atoms): 7 to 298 s each on 4 vCPUs (AMD EPYC, Intel Xeon).", "search by a learned potential (OrbMol-v2) plus a model of solvation, 3 runs (3 to 9 atoms): 10 to 208 s each on 4 vCPUs (AMD EPYC, Intel Xeon).", "ωB97M-V/def2-QZVPPD single point in SMD water, in PySCF, 8 runs (26 atoms): 170 to 354 s each on 16 vCPUs (AMD EPYC, Intel Xeon).", "ωB97M-V/def2-QZVPPD single point in SMD water, in PySCF, 2 runs (12 to 14 atoms): 51 to 107 s each on 4 vCPUs (AMD EPYC, Intel Xeon)."]}